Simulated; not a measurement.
{"film": "amorphous InGaZnO₄ of low density (4.75 g/cm³)", "defect": "an added O₂ molecule", "method": "Plane-wave PAW DFT in our DFT code, at the one k-point (¼, ¼, ¼) and at the film's own fixed lattice. r²SCAN found the structures, with the middle of a smooth cutoff at 330 eV in the searches and then at 540 eV. HSE06, DD-PBE0 and HISS are single points at those structures, at 510 eV. DD-PBE0 has 1/ε∞ = 0.337 of exact exchange, by the film's calculated ε∞, and HISS is a double range-separated hybrid. An even number of electrons was relaxed without spin, and then tested for a lower magnetic state in r²SCAN, but not in the hybrids. \"HSE06, relaxed\" is no single point, but has each structure converged again in HSE06. At each charge DFT relaxed starting structures about the site. Where a first round of those gave a form of the wanted sort, with an even number of electrons, a learned potential proposed more. The lowest form of that sort was taken, which needn't be the lowest in the cell. Where hops were searched, it then settled, step by step, into any lower minimum that it reaches with its charge kept, either over less than 0.2 eV or, if that minimum is no hop away, by a way no higher than its lowest hop. The film wasn't annealed about it. The two added O stay bonded: as a molecule at 0, a superoxide at −1 and a peroxide at −2. Unlike other even forms, the molecule was relaxed with spin, as a triplet, and has to keep at least 1.4 of its spin of 2 on its own atoms. Two separate added O may lie lower, and so may the charge −4, as two oxide ions. The first starts lay within about 3.5 Å of the chosen O, and were followed wherever they relaxed to. No dispersion correction was added, which would lower a molecule's energy in the film. Its turning and rattling are treated as harmonic vibrations, which is crude in a wide void. A formation energy has the Fermi level at the same method's conduction edge, counts O from ½O₂ at rest, and has Kumagai and Oba's correction for a charge's images. A level (q/q′) is the Fermi level at which those charges' lowest forms tie. Unless they say otherwise, levels are counted from the same method's conduction edge in the perfect cell, with its atoms at rest, so a positive one is in the band. The valence edge is that cell's highest filled level, and a level under it means that the holes would rather be in the band. Two charges' forms may lie at different places, and what is calculated from both then includes the energy of that move. A site that has no such form, as one that traps nothing, has no value. Two sites that lead to one form count once. Each quantity is over the sites that have it in all the methods shown, if there are at least four, and a method that lacks over a fifth of its sites isn't shown. Any groups are by the metals about the defect's anion, or for a level or a filling about the O that was taken out.", "film's_making": "The film is modelled by 8 cubic, periodic and stoichiometric cells of 168 atoms, with no surface and no hydrogen of their own. A learned potential cooled each from a melt, at 10 K/ps from 1,900 to 700 K, in a swollen box that it then released, which left it less dense, with wider voids. r²SCAN relaxed the cells to zero pressure, though a cube keeps a shear stress of about 1 GPa, and aged them: it put a vacancy (neutral, and +2) or a proton at each O, or a hydride beside each metal atom, relaxed, undid that and relaxed again, and kept any form that was over 0.04 eV lower with no O–O or metal–metal bond. A wider search can still find lower ones. A sputtered or ALD film isn't made so, and its structure may differ.", "known_errors": {"levels": "At 30 sites of ten such defects in three compositions, r²SCAN's search was repeated with up to twice the starts and other random shakes. Of their 55 forms, 51 kept their energy within 0.05 eV. The other four differed by 0.3 to 0.5 eV (20 to 35% of r²SCAN's mean gap), two each way, so a search can miss a lower form. In cells four times as large, relaxed again in r²SCAN at the lower cutoff and with no new search, 55 formation energies moved by 0.13 eV, and 39 levels by 0.12 (root mean squares; both about 9% of that gap). Those of charged added O, of two holes and of two trapped electrons moved by up to 0.5. At the same structures, 16 r²SCAN levels differed in VASP by 0.04 eV, and 47 formation energies by 0.08 (root mean squares; 3 and 6% of that gap). From each method's conduction edge, 27 two-electron levels of added O, and of N, F or Cl in an O's place, lay on average 0.60 eV higher in r²SCAN than in the RPA with G₀W₀'s edge, and 0.42 higher in HSE06 (20 and 14% of G₀W₀'s gap). DD-PBE0's and HISS's differed from the RPA's by 2 and 4% of it (root mean squares)."}, "lab_check": {"levels": "No energy or level of this defect in an amorphous film was compared with a measurement, so those and their trends with composition are unchecked. We found no sound measured energy of a peroxide of In, Ga or Zn. In crystals, the enthalpies of making Li₂O₂, SrO₂ and BaO₂ from their metals' oxides and O₂ were compared with measured ones, at 298 K and with r²SCAN's harmonic modes. HSE06's were too high by 0.29 eV for each added O (a root mean square; 49% of their size), which misses our bar of 0.2 eV, DD-PBE0's by 49%, HISS's by 41% and r²SCAN's by 27%. HSE06's changes between metals were off by 17% of the measured changes, within our bar of 50%. HSE06's gap of amorphous InGaZnO₄ is 21% under measured ones, and DD-PBE0's and HISS's are 8 to 9% over."}, "density_g/cm³": 4.75, "sites": "8 in 8 cells, each an O that was chosen beside its cell's widest void", "of_which_are_in_a_lower_form_of_their_cell,_to_which_the_defect_led,_and_needn't_be_typical": 1, "of_which_had_their_hops_searched,_and_so_could_settle_lower": 8, "mean_gap_eV": {"r²SCAN": 1.49, "HSE06": 2.61, "DD-PBE0": 4.15, "HISS": 3.47, "HSE06, relaxed": 2.66}, "sites_with_a_form_from_r²SCAN's_search,_by_charge": {"0": 8, "−1": 8, "−2": 8}, "sites_with_both_even_charges,_by_the_stablest_at_the_conduction_edge": {"r²SCAN": {"−1": 6, "−2": 2}, "HSE06": {"−2": 4, "−1": 3, "0": 1}, "DD-PBE0": {"−2": 8}, "HISS": {"−2": 8}, "HSE06, relaxed": {"−2": 1}}, "the level (0/−2) from the conduction edge, in eV": {"sites": 8, "mean": {"r²SCAN": -0.1, "HSE06": -0.24, "DD-PBE0": -0.83, "HISS": -0.6}, "standard_deviation": {"r²SCAN": 0.15, "HSE06": 0.18, "DD-PBE0": 0.17, "HISS": 0.17}, "least": {"r²SCAN": -0.34, "HSE06": -0.53, "DD-PBE0": -1.1, "HISS": -0.86}, "most": {"r²SCAN": 0.16, "HSE06": 0.1, "DD-PBE0": -0.52, "HISS": -0.29}}, "the level (0/−1) from the conduction edge, in eV": {"sites": 8, "mean": {"r²SCAN": -0.35, "HSE06": -0.5, "DD-PBE0": -1.12, "HISS": -0.92}, "standard_deviation": {"r²SCAN": 0.19, "HSE06": 0.27, "DD-PBE0": 0.27, "HISS": 0.27}, "least": {"r²SCAN": -0.62, "HSE06": -0.88, "DD-PBE0": -1.54, "HISS": -1.35}, "most": {"r²SCAN": -0.03, "HSE06": 0.01, "DD-PBE0": -0.63, "HISS": -0.43}}, "the level (−1/−2) from the conduction edge, in eV": {"sites": 8, "mean": {"r²SCAN": 0.14, "HSE06": 0.03, "DD-PBE0": -0.53, "HISS": -0.27, "HSE06, relaxed": -0.01}, "standard_deviation": {"r²SCAN": 0.21, "HSE06": 0.22, "DD-PBE0": 0.19, "HISS": 0.17, "HSE06, relaxed": 0.23}, "least": {"r²SCAN": -0.22, "HSE06": -0.27, "DD-PBE0": -0.82, "HISS": -0.55, "HSE06, relaxed": -0.34}, "most": {"r²SCAN": 0.34, "HSE06": 0.35, "DD-PBE0": -0.26, "HISS": -0.02, "HSE06, relaxed": 0.31}}, "the correlation energy U, which is the second electron's level less the first's, in eV": {"sites": 8, "mean": {"r²SCAN": 0.48, "HSE06": 0.53, "DD-PBE0": 0.59, "HISS": 0.65}, "standard_deviation": {"r²SCAN": 0.26, "HSE06": 0.33, "DD-PBE0": 0.32, "HISS": 0.31}, "least": {"r²SCAN": 0.0, "HSE06": 0.16, "DD-PBE0": 0.22, "HISS": 0.27}, "most": {"r²SCAN": 0.77, "HSE06": 1.05, "DD-PBE0": 1.03, "HISS": 1.03}}, "the formation energy at charge 0, in eV": {"sites": 8, "mean": {"r²SCAN": -0.18, "HSE06": -0.02, "DD-PBE0": -0.01, "HISS": -0.03}, "standard_deviation": {"r²SCAN": 0.02, "HSE06": 0.01, "DD-PBE0": 0.01, "HISS": 0.01}, "least": {"r²SCAN": -0.21, "HSE06": -0.03, "DD-PBE0": -0.03, "HISS": -0.04}, "most": {"r²SCAN": -0.16, "HSE06": 0.01, "DD-PBE0": 0.01, "HISS": 0.0}}, "the formation energy at charge −1, in eV": {"sites": 8, "mean": {"r²SCAN": -0.53, "HSE06": -0.52, "DD-PBE0": -1.14, "HISS": -0.95, "HSE06, relaxed": -0.56}, "standard_deviation": {"r²SCAN": 0.2, "HSE06": 0.27, "DD-PBE0": 0.27, "HISS": 0.27, "HSE06, relaxed": 0.27}, "least": {"r²SCAN": -0.82, "HSE06": -0.9, "DD-PBE0": -1.56, "HISS": -1.39, "HSE06, relaxed": -0.95}, "most": {"r²SCAN": -0.18, "HSE06": -0.02, "DD-PBE0": -0.65, "HISS": -0.46, "HSE06, relaxed": -0.06}}, "the formation energy at charge −2, in eV": {"sites": 8, "mean": {"r²SCAN": -0.39, "HSE06": -0.49, "DD-PBE0": -1.67, "HISS": -1.22, "HSE06, relaxed": -0.57}, "standard_deviation": {"r²SCAN": 0.32, "HSE06": 0.36, "DD-PBE0": 0.34, "HISS": 0.33, "HSE06, relaxed": 0.35}, "least": {"r²SCAN": -0.89, "HSE06": -1.07, "DD-PBE0": -2.22, "HISS": -1.77, "HSE06, relaxed": -1.13}, "most": {"r²SCAN": 0.16, "HSE06": 0.18, "DD-PBE0": -1.06, "HISS": -0.61, "HSE06, relaxed": 0.1}}}